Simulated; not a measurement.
{"formula": "C10H12O8", "space_group": "P-1", "property": "effective masses", "method": {"name": "r²SCAN+rVV10 without spin–orbit coupling or phonons, as the bare bands' conductivity masses, averaged over each edge's carriers at 300 K", "program": "The DFT code and BoltzTraP2 26.3.1"}, "notes": ["A carrier's mass is the harmonic mean over directions.", "The distance to the next band is the least at one k-point, among the states within 0.1 eV of the edge.", "Values are capped at 50 mₑ. A heavier mass is only rough, and the interpolation's noise can make it far too light.", "Coordinates of k are in the reciprocal axes of the conventional cell.", "The remaining notes are on the crystal's structure and ground state.", "In a crystal of molecules, the gap in r²SCAN+rVV10 was typically 35 to 45% narrower than by G₀W₀ in our tests."], "structure": {"cell": {"a": 4.859, "b": 7.148, "c": 8.566, "alpha": 107.21, "beta": 101.41, "gamma": 92.15}, "sites": [["C", "2i", 0.0745, 0.2875, 0.3159], ["C", "2i", 0.0752, 0.4224, 0.4875], ["C", "2i", 0.2372, 0.3691, 0.6322], ["C", "2i", 0.2784, 0.2246, 0.0825], ["C", "2i", 0.4085, 0.8195, 0.2876], ["H", "2i", 0.0899, 0.2465, -0.0003], ["H", "2i", 0.2806, 0.0695, 0.0721], ["H", "2i", 0.2512, 0.9004, 0.3454], ["H", "2i", 0.3102, 0.6881, 0.186], ["H", "2i", 0.4667, 0.2819, 0.0551], ["H", "2i", 0.4638, 0.086, 0.7558], ["O", "2i", 0.0926, 0.8579, 0.7497], ["O", "2i", 0.2117, 0.4368, 0.7753], ["O", "2i", 0.2805, 0.3406, 0.2527], ["O", "2i", 0.4131, 0.2373, 0.5815]], "relaxed_in": "r²SCAN+rVV10", "starting_structure": "a measured one from the Crystallography Open Database"}, "values": {"electron_mass_mₑ": 8.1, "electron_masses_by_direction_mₑ": {"along a": 3.4, "at 12° from [011]": 15, "at 15° from [01−1]": "over 50"}, "electron_density_of_states_mass_mₑ": 9.2, "effective_density_of_conduction_states_at_300_K_per_cm3": 7e+20, "conduction_bottom_at": "zone-boundary point k = (0, 0.5, −0.5)", "distance_to_the_next_conduction_band_eV": 2.11, "hole_mass_mₑ": 9.8, "hole_masses_by_direction_mₑ": {"at 5° from [011]": 5.4, "at 22° from the normal to the bc plane": 12, "at 17° from [11−1]": 29}, "hole_density_of_states_mass_mₑ": 8.8, "effective_density_of_valence_states_at_300_K_per_cm3": 6.6e+20, "valence_top_at": "zone-boundary point k = (0, 0.5, −0.5)", "distance_to_the_next_valence_band_eV": 0.02}, "ground_state": {"method": "r²SCAN+rVV10", "program": "dft", "energy_above_hull_meV_per_atom": 253, "magnetic_order": "none"}, "notes_on_the_results": {"notes": ["Electrons, whose edge lies at the zone-boundary point k = (0, 0.5, −0.5): 3.35 mₑ along a, 14.6 at 12° from [011] and 180 at 15° from [01−1], with a harmonic mean of 8.06. Their density-of-states mass, with all bands and valleys, is 9.16 mₑ. At the edge's own wavevector, the next band lies 2.35 eV higher. Among the states within 0.1 eV of the edge, that vertical distance falls to about 2.11 eV.", "The remaining notes are on the crystal's structure and ground state.", "Its volume ends 5% smaller than in the measured structure from which it began. The calculation leaves out thermal and zero-point expansion.", "Another structure of this formula, a measured one (COD 2007015) in space group P-1 too, made of separate C₅H₆O₄ molecules, lies 80 meV per atom below the crystal."], "on_the_method": {"known_error": "We have no test on crystals of molecules or on bands as narrow as its electrons' and holes', whose masses depend strongly on the functional, and whose real carriers often hop as small polarons."}}, "run_times": {"this_property": ["r²SCAN+rVV10 single point with band energies, 5 runs (30 atoms, 45 k-points): from 5 s (bands at 1 k-point) to 15 s (bands at 320 k-points) on 16 vCPUs (AMD EPYC), summing to 57 s.", "BoltzTraP2, band interpolation and Boltzmann transport (30 atoms, 4 bands, 357 irreducible k-points): 4 s on 4 vCPUs (AMD EPYC).", "Together these used 15 vCPU-minutes."]}}